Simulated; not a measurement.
{"formula": "Ba2MgB6O12", "space_group": "R-3", "property": "point defect", "of": {"defect": "Mg vacancy"}, "method": {"name": "HSE06 supercell at one k-point, with the atoms held where r²SCAN left them after a search in PBEsol, and corrected for its size", "program": "VASP 6.6.1, with our DFT code for the band gap and the permittivities, and pydefect 0.10.1 for the correction", "known_error": "This sort of defect wasn't checked systematically, but donors' levels deeper than 0.1 eV were 0.3 eV from measured ones on average, and anion vacancies' 0.5 eV; it binds localised holes less deeply than our study in r²SCAN, by up to 2 eV in the widest gaps."}, "notes": ["Charges from +4 to −2 were calculated, in a supercell of 84 atoms whose images lie 9.9 Å apart. There, at one mean-value k-point, away from Γ, VASP relaxed 41 defect structures with PBEsol, and then, with r²SCAN, the best at each charge that the defect held. A relaxation stops, often at its first step in the second functional, once it is predicted to gain under 4 meV more in the first or 8 meV in the second, and that gain is counted. One that runs out of steps may have up to 50 meV left. The size correction (after Kumagai and Oba) uses a static permittivity of 6.5 to 7.8 by axis.", "At a charge of 0 or above, the vacancy's holes can bond the anions around it in many ways. So further starting structures brought those anions together, or moved one towards the empty site. The most promising new structures, if any, were also relaxed in r²SCAN, and count where it finds them clearly lower. A still lower one isn't ruled out.", "Only the nearest neighbours are listed, so longer bonds may be left out.", "The remaining notes are on the crystal's structure and ground state.", "The gap in r²SCAN is typically 20 to 30% too narrow, by our tests."], "caution": "Some of these results are doubtful; see the notes after them.", "values": {"host_band_gap_eV": 7.19, "stable_charges": null, "transition_levels": [{"charges": "+2/+1", "above_valence_band_eV": 0.67, "below_conduction_band_eV": 6.52}, {"charges": "+1/0", "above_valence_band_eV": null, "below_conduction_band_eV": null}, {"charges": "0/-2", "above_valence_band_eV": null, "below_conduction_band_eV": null}]}, "structure": {"cell": {"a": 7.079, "c": 16.611}, "sites": [["Ba", "6c", 0, 0, 0.2114], ["Mg", "3a", 0, 0, 0], ["B", "18f", 0.0563, 0.2245, 0.5885], ["O", "18f", 0.005, 0.7674, 0.0794], ["O", "18f", 0.0534, 0.2153, 0.4113]], "relaxed_in": "r²SCAN", "starting_structure": "a measured one from the Crystallography Open Database"}, "ground_state": {"method": "r²SCAN", "program": "our DFT code", "energy_above_hull_meV_per_atom": 0, "magnetic_order": "none"}, "notes_on_the_results": {"notes": ["VASP then ran HSE06 on five of the defect's structures and on the perfect cell, with the atoms held. Those are the states that were stable in r²SCAN or might become so, and the hybrid hasn't tested any other charge. The valence-band top is the perfect cell's highest level, moved by r²SCAN's step from its k-point to the true top, and the gap of 7.2 eV is HSE06's by our DFT code.", "The study in r²SCAN has these doubts. The closed shell at a charge of 0 came out unstable beside a stable open one, from whose structure it wasn't started. So a lower form or spin of it may have been missed, and its energy and levels aren't settled. With the Fermi level at the conduction-band bottom, Ba on Mg's site and a distant vacancy of Ba together cost 0.8 eV less, so there this vacancy may turn into such a pair. By this method a hole also traps itself in the perfect crystal, by 0.90 eV, so no more than the rest of its depth binds it to the defect. The hybrid ran only on its structures, so a level beside a charge of 0 isn't settled here either.", "As the Fermi level rises through the gap, the defect's charge seems to go from +2 to +1, then 0, then −2. (+2/+1) lies 0.67 eV above the valence-band top and 6.52 eV below the conduction-band bottom. (+1/0) isn't settled, and came out 1.38 eV above the valence-band top and 5.81 eV below the conduction-band bottom. (0/−2) isn't settled, and came out 1.39 eV above the valence-band top and 5.80 eV below the conduction-band bottom. It takes more than one electron at once, but there the charge −1 lies 0.00 eV higher, so near that a negative U isn't shown.", "Counting from the valence-band top, the study from r²SCAN's energies, in the same gap, has (+2/+1) at 0.62 eV; (+1/−1) unsettled at 0.80 eV; (−1/−2) at 2.36 eV. That study's energy at a charge of −1 isn't plain r²SCAN's, whose self-interaction tends to spread a carrier. The trapped hole's energy is taken from its orbital, as calculated in the same structure without that carrier. Not all of that study's levels are settled.", "At a charge of −2, its 6 nearest O (at first 2.12 Å away) move about 0.4 Å outwards. At a charge of 0, one O atom nearby moves 1.1 Å towards the site, and then has 1 B at 1.40 Å and 1 O at 1.51 Å, while 7 other O atoms move 0.6 to 0.9 Å. At a charge of +1, with one unpaired electron and 73% of the atoms' spin on one O, one O atom nearby moves 1.1 Å, and then has 1 O at 1.35 Å, while 4 other O atoms move 0.6 to 0.9 Å. At a charge of +2, one O atom nearby moves 1.9 Å, into the empty site, and then has 2 O at 1.43 to 1.49 Å.", "At a charge of +1, HSE06 leaves a force of 1.2 eV/Å, net of any in the perfect cell, on an atom, so that state might gain up to some tenths of an eV by relaxing. With self-interaction taken out, the study in r²SCAN traps a hole 2.36 eV from the valence-band top, at a charge of −1. Methods can differ by half an eV or more on such a carrier, even on one structure.", "In the study in r²SCAN, the last hole at a charge of +2 is bound hardly more deeply, if at all, than one that traps itself in the perfect crystal, which gains 0.90 eV with its self-interaction avoided. So it may belong or pass to the host, and that charge may not be stable. HSE06 often makes so wide a gap too narrow, by a few tenths of an eV or, in the widest, by over 2 eV, so levels may lie further from one edge or both than is given, and one just inside the true gap may be missed."]}, "run_times": {"this_property": ["Our DFT code, r²SCAN single point (21 atoms, 50 k-points): 8 s on 4 vCPUs (AMD EPYC).", "Our DFT code, HSE06 single point with band energies (21 atoms, 3×3×3 k-mesh, bands at 2 k-points): 46 s on 16 vCPUs (AMD EPYC).", "Our DFT code, r²SCAN single point with band energies (21 atoms, 80 k-points, bands at 4 k-points): 15 s on 4 vCPUs (AMD EPYC).", "Our DFT code, r²SCAN DFPT Γ-point phonons, permittivity and Born charges with their ground state (21 atoms, 50 k-points, further k-points of its own for the field's response): 28 s on 16 vCPUs (AMD EPYC).", "pydefect, finite-size charge corrections, 48 runs: 2 to 6 s each on 4 vCPUs, summing to 2.2 min.", "Its runs, timed or not, include those on the perfect crystal, and the semilocal search for the defect's structures."]}}